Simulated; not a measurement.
{"formula": "MgFe2O4", "space_group": "Cmcm", "property": "magnetic ground state among collinear orders", "method": {"name": "r²SCAN+U (U = 2.5 eV on Fe)", "program": "dft", "known_error": "On oxides and halides with a U in our tests, it told rightly whether a magnet has a net moment or is an antiferromagnet in 158 of 184, missed measured ordered moments by 0.3 μB on average, and gave an order to 10 of 11 that really have none. Its competing phases and elements may have used one too. Put on one zero, their energies agreed within 0.13 meV per atom in nine of ten, but about one magnetic run in fifty ended in another state."}, "notes": ["The moments are spins alone, and a site's is that within a sphere whose radius is about 0.4 of its atom's shortest bond.", "A label such as O3 counts that element's sites, in the structure's order.", "In our tests on oxides, the gap in r²SCAN with a U missed measured ones by 0.5 eV on average, and was about as often too wide as too narrow."], "caution": "Some of these results are doubtful; see the notes after them.", "structure": {"cell": {"a": 2.89, "b": 9.626, "c": 9.823}, "sites": [["Mg", "4c", 0, 0.1142, 0.25], ["Fe", "8f", 0, 0.368, 0.0754], ["O", "4a", 0, 0, 0], ["O", "4c", 0, 0.4627, 0.25], ["O", "8f", 0, 0.2735, 0.6158]], "relaxed_in": "r²SCAN+U (U = 2.5 eV on Fe)", "starting_structure": "a calculated one from the Open Quantum Materials Database"}, "values": {"magnetic_order": "antiferromagnetic", "kind_of_order_is_decided_in_this_method": true, "net_moment_μB_per_formula_unit": 0.0, "site_moments_μB": {"Fe": [3.91, -3.91], "O3": [0.3, -0.3]}, "list_of_orders": [{"order": "the ground state's order (spins opposed in none of the Fe–Fe pairs at 2.90 Å, all at 2.96 Å, none at 3.07 Å, all at 3.44 Å and all at 4.14 Å)", "energy_meV_per_magnetic_atom": -107}, {"order": "spins opposed in all of the Fe–Fe pairs at 2.90 Å, none at 2.96 Å, half at 3.07 Å, all at 3.44 Å and all at 4.14 Å", "energy_meV_per_magnetic_atom": -103}, {"order": "spins opposed in none of the Fe–Fe pairs at 2.90 Å, all at 2.96 Å, all at 3.07 Å, all at 3.44 Å and all at 4.14 Å", "energy_meV_per_magnetic_atom": -101}, {"order": "spins opposed in none of the Fe–Fe pairs at 2.90 Å, all at 2.96 Å, none at 3.07 Å, none at 3.44 Å and all at 4.14 Å", "energy_meV_per_magnetic_atom": -80}, {"order": "parallel spins", "energy_meV_per_magnetic_atom": 0}]}, "measured": ["Measured on MgFe2O4 (spinel, Fd-3m): saturation moment per atom 0.157 μB (extrapolated to 0 K).", "Measured on MgFe2O4 (spinel, Fd-3m): saturation moment per atom 0.157 μB (0 K)."], "ground_state": {"method": "r²SCAN+U", "program": "dft", "energy_above_hull_meV_per_atom": 100}, "notes_on_the_results": {"notes": ["By their coarse meshes of k-points, the list's energies can be several meV off.", "The crystal lies 100 meV per atom above another structure of this formula, one from the Materials Project in space group P4_122.", "Spins are parallel out to 2.89 Å, and opposed in all of the Fe–Fe pairs at 2.94 Å and in none at 3.07 Å. The pairs that O bridges at over 140° are Fe–O–Fe at 4.12 Å (180°), all opposed.", "This is the lowest state found from 14 collinear starts. The list's distances and energies, per Fe, are from rougher runs with fewer k-points, on the structure relaxed from parallel spins. With the two compared states relaxed and with the full k-points, this state lies 110 meV per Fe below parallel spins. The list leaves out further states, from −74 up."]}}